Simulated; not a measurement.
{"formula": "Ag2PO4", "space_group": "P-1", "property": "refractive index and optical absorption", "method": {"name": "r²SCAN by independent particles, moved to HSE06's gap, without excitons, local fields, phonons or spin–orbit coupling", "program": "dft", "known_error": "Our tests don't cover a spectrum that fails its checks."}, "notes": ["Coordinates of k are in the reciprocal axes of the conventional cell.", "The remaining notes are on the crystal's structure and ground state.", "r²SCAN can choose the wrong magnetic order, or give one to a crystal that really has none."], "caution": "Some of these results are doubtful; see the notes after them.", "structure": {"cell": {"a": 6.482, "b": 6.544, "c": 9.754, "alpha": 69.01, "beta": 78.73, "gamma": 84.29}, "sites": [["Ag", "2i", 0.0348, 0.1149, 0.2226], ["Ag", "2i", 0.2022, 0.3085, 0.4938], ["Ag", "2i", 0.4082, 0.1689, 0.8484], ["Ag", "2i", 0.4545, 0.6152, 0.8595], ["P", "2i", 0.1349, 0.715, 0.1197], ["P", "2i", 0.2865, 0.8064, 0.499], ["O", "2i", 0.0911, 0.2619, 0.8084], ["O", "2i", 0.1347, 0.6464, 0.488], ["O", "2i", 0.1561, 0.7303, 0.9542], ["O", "2i", 0.2126, 0.0424, 0.4079], ["O", "2i", 0.2358, 0.4939, 0.2054], ["O", "2i", 0.2621, 0.9083, 0.1206], ["O", "2i", 0.2729, 0.7907, 0.661], ["O", "2i", 0.5079, 0.7546, 0.4278]], "relaxed_in": "r²SCAN", "starting_structure": "a guess, made by putting other elements into another crystal's structure, and relaxing or resizing it with learned potentials"}, "values": {"refractive_index_at_589_nm": null, "onset_of_direct_absorption_at_1_per_μm_eV": null}, "ground_state": {"method": "r²SCAN", "program": "dft", "energy_above_hull_meV_per_atom": 23, "magnetic_order": "antiferromagnetic"}, "notes_on_the_results": {"notes": ["The unshifted direct gap is under 0.15 eV. The dipoles grow as one over that gap, and a shift doesn't shrink them, so the absorption near the edge can be far too high. So none of the figures in these notes is given as a value.", "Optical spectrum by independent particles, in the DFT code with r²SCAN, without excitons, local fields, phonons or spin–orbit coupling. Every transition is moved up by 0.68 eV, which makes the least direct gap 0.80 eV, as in HSE06. The band gap in HSE06 is 0.76 eV, and without phonons nothing is absorbed between the two.", "The transition across r²SCAN's least direct gap, at the zone-boundary point k = (0, 0, 0.5), is weak: its Kane energy 2|p|²/m is 0.04 eV, as a mean over polarisations. No transition at that point up to 3.0 eV higher has a mean Kane energy of 1 eV. But absorption is strong just above that gap, from transitions at other k-points, so this one doesn't describe the edge, which is given no Kane energy.", "Averaged over polarisations, absorption reaches 1 per μm (10⁴ cm⁻¹) at 0.80 eV, which is 0.04 eV above the band gap of 0.76 eV, and 10 per μm at 0.83 eV. At 589 nm (2.10 eV) it is 22 per μm.", "The polarisations' onsets lie close together: their spread, from where one reaches 1 per μm to where all do, is 0.01 eV.", "Up to 8 eV, the mean ε₂, smoothed by 0.1 eV, has peaks of 26 at 1.0 eV and 1.8 at 6.3 eV.", "With the ions held, the mean permittivity is 12.16 in the static limit, for a long-wave index of 3.49 and a birefringence of 1.873. At 589 nm the mean refractive index is 1.46 (1.23 at 46° from a, 1.25 at 40° from c and 1.99 at 37° from b), with a birefringence of 0.762. That photon's energy lies above the direct gap, so the index there is the real part of a complex one, and can change fast with the wavelength. The mean index rises by 0.1276 from 656 to 486 nm, for an Abbe number of 3.6, which doesn't count, since the crystal absorbs at or near those wavelengths.", "Sunlight (AM1.5G) offers 57.0 mA/cm² above the band gap of 0.76 eV, of which a film 500 nm thick on a mirror, with no reflection at its front, absorbs 54.6. With only the radiative loss of a perfect absorber with that gap, the film's efficiency would be 24.1%.", "The shift exceeds the gap that it corrects, so the strength of the absorption near the edge is uncertain. In a magnet one shift for all transitions is crude, and those within an ion's own shell, which colour many such crystals, are missing. Local fields, which are strong in a molecule or a molecular ion, would lower the index most along its bonds, and can halve the birefringence.", "The remaining notes are on the crystal's structure and ground state.", "The crystal lies 23 meV per atom above another structure of this formula, one built by analogy with a form of Ag₂SO₄, in space group Fddd.", "Without a U, the gap in r²SCAN of a compound with moments on an open d shell can be several times too narrow."]}, "run_times": {"this_property": ["HSE06 single point with band energies, 3 runs (28 atoms, 24 k-points, spin-polarised): from 1.7 min to 3.6 min (both of those: bands at 5 k-points) on 16 vCPUs, summing to 8.0 min.", "PBEsol+U single point, 2 runs (28 atoms, 12 k-points, spin-polarised): 18 to 22 s each on 4 vCPUs (AMD EPYC).", "PBEsol+U search for the lowest filling of the orbitals (28 atoms, 12 k-points, spin-polarised, light settings): 33 s on 4 vCPUs (AMD EPYC).", "r²SCAN single point with independent-particle optics (28 atoms, 120 k-points, 60-point k-mesh for the optics, 216 bands, k·p interpolation between the k-points, spin-polarised): 4.0 min on 16 vCPUs (Intel Xeon).", "r²SCAN single point with independent-particle optics (28 atoms, 120 k-points, 1 k-point for the optics, 33 empty bands, spin-polarised): 5.4 min on 16 vCPUs (Intel Xeon).", "Together these used 4.7 vCPU-hours."]}}